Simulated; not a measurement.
{"formula": "Mn3Al5", "space_group": "Cmmm", "property": "Bader charges", "method": {"name": "r²SCAN, with Bader's analysis of the density", "program": "our DFT code", "known_error": "In our tests on over 100 crystals, our DFT code's and VASP's mean charges of an element differed by 0.01 e in the median, and by about 0.3 e at most, in perchlorates, where our DFT code's match a calculation with all the electrons."}, "notes": ["Sites are numbered by element in the order of the structure's list, and are given only where an element's atoms differ by 0.05 e or more.", "A Bader charge is not an oxidation state: in a salt it's usually smaller, and in an alloy it also counts how the atoms share the space.", "Our own script averages the atoms' charges, and gives any maximum of the density on a bond between two like atoms of a non-metal or metalloid to those atoms.", "Electrons between the atoms, as in an electride, count as an atom's unless the density has a maximum there.", "The remaining notes are on the crystal's structure and ground state.", "r²SCAN can give a metal moments that are too large, or that the real one lacks, and can choose the wrong order.", "r²SCAN's large moments on Mn made several metals' volumes over 5% too large in our tests."], "caution": "The crystal's structure or ground state is in some doubt; see the notes after the results.", "values": {"mean_charges_e": {"Mn": -0.53, "Al": 0.32}, "charges_of_unlike_sites_e": {"Mn1": -0.5, "Mn2": -0.55, "Al1": 0.25, "Al2": 0.33, "Al3": 0.34}, "mean_basin_volumes_Å3": {"Mn": 15.9, "Al": 13.1}}, "structure": {"cell": {"a": 7.626, "b": 7.74, "c": 3.835}, "sites": [["Mn", "2a", 0, 0, 0], ["Mn", "4j", 0, 0.2614, 0.5], ["Al", "2b", 0.5, 0, 0], ["Al", "4e", 0.25, 0.25, 0], ["Al", "4h", 0.2326, 0, 0.5]], "relaxed_in": "r²SCAN", "starting_structure": "a calculated one from the Alexandria database"}, "ground_state": {"method": "r²SCAN", "program": "our DFT code", "energy_above_hull_meV_per_atom": 8, "magnetic_order": "antiferromagnetic"}, "notes_on_the_results": {"notes": ["The remaining notes are on the crystal's structure and ground state.", "The crystal lies 8 meV per atom above another structure of this formula, one from Alexandria in space group I4/mmm."]}, "run_times": {"this_property": ["Our DFT code, r²SCAN single point with Bader charges (16 atoms, 400 k-points, spin-polarised): 22 s on 16 vCPUs (AMD EPYC)."]}}